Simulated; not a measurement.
{"formula": "FeO(OH)", "space_group": "Pnma", "property": "electric field gradients and quadrupole couplings", "method": {"name": "r²SCAN+U (U = 2.5 eV on Fe)", "program": "dft", "known_error": "In our tests on 74 crystals, none a known magnet or with a U, 83 quadrupole couplings lay typically 10% from the measured ones, but small ones can be far off, and in four salts with nearly degenerate d orbitals Fe's Mössbauer splittings were mostly 1.6 to 3 times too large."}, "notes": ["The gradients are for atoms at rest. Vzz is the tensor's principal value of largest size. A coupling is the size of eQVzz/h, for the isotope's tabulated quadrupole moment Q (Stone, IAEA, INDC(NDS)-0833, 2021). A site's number counts its element's sites in the structure's order.", "The gradients are those of the magnetic state, whose order, uneven filling of the orbitals or slight distortion can give a site a gradient or an asymmetry that the structure's symmetry forbids. Where it makes a site's atoms differ, the largest is given. An NQR line leaves out the hyperfine field of that order, which would split it.", "Our tests had no ²H. Where water or a CH₃, NH₃ or NH₄ group turns, a measured coupling is an average, and can be far smaller.", "The remaining notes are on the crystal's structure and ground state.", "In our tests on oxides, the gap in r²SCAN with a U missed measured ones by 0.5 eV on average, and was about as often too wide as too narrow.", "r²SCAN+U can choose the wrong magnetic order, or give one to a crystal that really has none."], "structure": {"cell": {"a": 9.986, "b": 3.027, "c": 4.615}, "sites": [["Fe", "4c", 0.1464, 0.25, 0.0522], ["O", "4c", 0.3013, 0.25, 0.8001], ["O", "4c", 0.4458, 0.25, 0.3038], ["H", "4c", 0.414, 0.25, 0.1021]], "relaxed_in": "r²SCAN+U (U = 2.5 eV on Fe)", "starting_structure": "a measured one from the Crystallography Open Database"}, "values": {"sites": {"Fe": {"Vzz_1e21_V_per_m2": 2.31, "asymmetry": 0.18}, "O1": {"Vzz_1e21_V_per_m2": -3.59, "asymmetry": 0.63, "Vzz_axis": "towards a neighbouring H", "isotope": "17O", "quadrupole_coupling_size_MHz": 2.22, "highest_NQR_line_MHz": 0.626}, "O2": {"Vzz_1e21_V_per_m2": 8.76, "asymmetry": 0.21, "Vzz_axis": "towards a neighbouring H", "isotope": "17O", "quadrupole_coupling_size_MHz": 5.43, "highest_NQR_line_MHz": 1.61}, "H": {"Vzz_1e21_V_per_m2": 3.34, "asymmetry": 0.02, "isotope": "2H", "quadrupole_coupling_size_MHz": 0.231, "highest_NQR_line_MHz": 0.174}}}, "ground_state": {"method": "r²SCAN+U", "program": "dft", "energy_above_hull_meV_per_atom": 0, "magnetic_order": "antiferromagnetic"}, "notes_on_the_results": {"notes": ["By Löwdin's projections, O1's p orbital along the axis of Vzz holds 1.77 electrons, and the two across it 1.71 each on average; O2's p orbital along the axis of Vzz holds 1.56 electrons, and the two across it 1.82 each on average. These counts move charge from anions to cations, so they compare only between sites with like neighbours, and to about 0.03 electron. In our tests such counts followed large changes of a gradient, but not always those of about 10%."]}, "run_times": {"this_property": ["r²SCAN+U single point with electric field gradients (16 atoms, 288 k-points, spin-polarised): 32 s on 16 vCPUs (AMD EPYC).", "r²SCAN+U single point (16 atoms, 288 k-points, spin-polarised): 42 s on 16 vCPUs (AMD EPYC).", "Together these used 20 vCPU-minutes."]}}